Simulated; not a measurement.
{"material": "Al0.75Sc0.25N with Hf on 12.5% of the cation sites and compensating vacancies on 4.17% of the cation sites, stress-free", "series": ["Wurtzites with 6 Hf on cation sites and 2 cation vacancies, in a cell of 48 formula units, stress-free: the host changes", "Al0.75Sc0.25N with 3n Hf on cation sites and n cation vacancies, in a cell of 48 formula units, stress-free: the number n changes", "Al0.75Sc0.25N with 6 X on cation sites and 2 cation vacancies, in a cell of 48 formula units, stress-free: the element X changes"], "method": "Plane-wave PAW DFT in our DFT code, with static nuclei, in a neutral periodic cell of 48 formula units, Al28Sc12Hf6N48. Structures were searched with the learned potential PET-MAD, which also proposed the steps, and relaxed on r²SCAN+rVV10's forces at the k-point (¼, ¼, ¼). Values in r²SCAN, PBEsol and LDA are each relaxed again in that functional, on its own lattice, and HSE06's are single points on the r²SCAN+rVV10 structures. Energies, gaps and charges are taken on four k-points that include Γ, after a search for lower electronic states, which also tries spin in the main method, and in the others if the gap is narrow. A gap is between the last filled and the first empty level there, a defect's included. The smooth cutoff is centred at 570 eV, or 510 eV in HSE06. The cell's size and c/a are free, and it keeps its hexagonal shape. The cations are in one fixed quasi-random arrangement. Coordinations are Hoppe's effective ones, with their weighted bond lengths. The dopants' and vacancies' sites aren't searched again in the reversed state, so it can differ in energy. Uniform reversal is a climbing elastic band on which the columns of atoms along c are held in step. The atoms are otherwise free. A barrier is its top over the starting state. That top wasn't tested for a second unstable direction, so a lower way may lie beside it. The polarisation is half the charge that a reversal moves along c, by Berry phases. Those phases, and the images' and the reversed state's energies, are at (¼, ¼, ¼). The steepest slope is the field along c at which the band's own path would run downhill throughout. Nothing is relaxed in a field, so it only estimates the intrinsic coercive field. Real films switch by nuclei and moving walls, at lower fields. The free path holds no atoms, and its barrier depends on the cell's size. It was searched with PET-MAD, on which its way between the saddles rests. The other methods have only the saddle that is highest in the main one.", "known_errors": ["The checks against measurements give mean differences, for r²SCAN+rVV10 unless another method is named. Our marks were set beforehand. A value's is in brackets, and changes between compositions or stresses have to be within 50% of their size, with 80% going the right way.", "The polarisation, against the remanent one of AlScN, AlBN, AlYN, AlGdN, GaScN and ZnMgO films: 7% off on 15 values (mark 10%); the changes are 37% off; 6 of 6 go the right way. This met our marks.", "The steepest slope of a uniform reversal's energy against its polarisation, in stress-free cells, against alloy films' coercive fields: 4.0 times as large on 9 values (mark 50%). This missed our marks. In clamped AlScN it's 6 times. Films switch by nuclei and moving walls.", "That slope's relative changes, against those of coercive fields: the changes are 39% off; 12 of 14 go the right way. This met our marks.", "Barriers have no measured values. Other dopants weren't checked, nor the effects of vacancies.", "VASP's r²SCAN+rVV10 differs by 1% on 6 barriers (of 228 meV per formula unit on average).", "In undoped crystals, on 24 barriers (of 409 meV per formula unit on average), the differences from the RPA are 3% for r²SCAN+rVV10, 4% for r²SCAN, 8% for PBEsol, 4% for LDA and 2% for HSE06.", "The free path is searched twice, the second time harder, and the lower sound one is kept. ", "Our DFT code warns that the Berry phases' mesh is coarse, but 2×2×4 k-points changed 7 polarisations by 0.2% at most.", "Another quasi-random arrangement of the dopants changed 12 uniform barriers by 4% on average, and 19 meV per formula unit at most."], "doubts": ["Some of these results are doubtful; see the notes after them."], "starting_state": {"r²SCAN+rVV10": {"a_A": 3.331, "c_A": 4.833, "c_over_a": 1.451, "mean_u": 0.4185, "least_and_most_buckling_of_a_column_A": [0.07, 0.54], "volume_per_cation_site_A3": 23.22, "by_element": {"Al": {"coordination": 4.0, "bond_A": 1.905, "bader_charge_e": 2.5}, "Hf": {"coordination": 4.4, "bond_A": 2.087, "bader_charge_e": 2.36}, "Sc": {"coordination": 4.1, "bond_A": 2.096, "bader_charge_e": 1.89}, "N": {"coordination": 3.6, "bond_A": 1.957, "bader_charge_e": -2.22}}}, "gap_eV": {"r²SCAN+rVV10": 2.95, "HSE06": 3.75}}, "uniform_reversal": {"by the layered hexagonal structure": {"motion": "Each buckled layer flattens, and buckles the other way.", "barrier_meV_per_formula_unit": {"r²SCAN+rVV10": 69.8, "r²SCAN": 76.4, "PBEsol": 45.6, "HSE06": 68.6}, "polarisation_uC_per_cm2": {"r²SCAN+rVV10": 89.7, "r²SCAN": 91.4, "PBEsol": 85.1}, "steepest_slope_as_a_field_there_and_back_MV_per_cm": {"r²SCAN+rVV10": [9.1, 8.1], "r²SCAN": [9.8, 9.5], "PBEsol": [5.6, 4.4]}, "reversed_state's_energy_meV_per_formula_unit": {"r²SCAN+rVV10": 27.6, "r²SCAN": 24.5, "PBEsol": 27.4}, "r²SCAN+rVV10": {"anions'_mean_travel_against_the_cations_A": 0.854, "effective_charge_of_an_anion_over_that_travel_e": -3.04, "images": {"charge_switched_uC_per_cm2": [0.0, 7.0, 16.2, 29.2, 48.0, 77.2, 116.8, 131.3, 145.7, 157.8, 166.8, 173.8, 179.4], "energy_meV_per_formula_unit": [0.0, 4.0, 15.0, 31.6, 49.4, 61.6, 69.6, 67.3, 59.6, 48.5, 38.0, 30.4, 27.6], "largest_force_left_eV_per_A": 0.04}}, "top": {"r²SCAN+rVV10": {"a_A": 3.431, "c_A": 4.432, "c_over_a": 1.292, "mean_u": 0.5294, "least_and_most_buckling_of_a_column_A": [-0.18, 0.05], "volume_per_cation_site_A3": 22.59, "by_element": {"Al": {"coordination": 4.2, "bond_A": 1.948, "bader_charge_e": 2.51}, "Hf": {"coordination": 4.6, "bond_A": 2.078, "bader_charge_e": 2.34}, "Sc": {"coordination": 4.5, "bond_A": 2.103, "bader_charge_e": 1.88}, "N": {"coordination": 4.0, "bond_A": 1.995, "bader_charge_e": -2.23}}}, "gap_eV": {"r²SCAN+rVV10": 2.31, "HSE06": 3.11}}}}, "lowest_free_path_found": {"search": "PET-MAD relaxed 10 paths, towards 1 reversed state. The one that was kept, by its r²SCAN+rVV10 top, began as the route by the layered hexagonal structure, taken by single columns. It has 12 high summits in PET-MAD, of which r²SCAN+rVV10 refined 1.", "barrier_meV_per_formula_unit": {"r²SCAN+rVV10": 36.9, "r²SCAN": 39.0, "LDA": 24.0, "HSE06": 35.2}, "r²SCAN+rVV10": {"barrier_eV_per_cell": 1.77, "barrier_over_the_lowest_uniform_one": 0.53, "columns_at_the_top": {"under a fifth of the way": 10, "on their way": 9, "over four fifths of the way": 5}}, "top": {"r²SCAN+rVV10": {"a_A": 3.38, "c_A": 4.65, "c_over_a": 1.376, "mean_u": 0.4903, "least_and_most_buckling_of_a_column_A": [-0.42, 0.43], "volume_per_cation_site_A3": 23.0, "by_element": {"Al": {"coordination": 3.9, "bond_A": 1.911, "bader_charge_e": 2.5}, "Hf": {"coordination": 4.6, "bond_A": 2.096, "bader_charge_e": 2.37}, "Sc": {"coordination": 4.5, "bond_A": 2.116, "bader_charge_e": 1.89}, "N": {"coordination": 3.7, "bond_A": 1.968, "bader_charge_e": -2.23}}}, "gap_eV": {"r²SCAN+rVV10": 2.4, "HSE06": 3.19}}}, "changes": {"from": "AlN with Sc on 25% of the cation sites, stress-free", "the barrier to uniform reversal by the layered hexagonal structure, in meV per formula unit": {"r²SCAN+rVV10": -47.6, "r²SCAN": -50.4, "PBEsol": -39.8, "HSE06": -46.7, "methods_agree_on_the_sign": "yes among these, but there is no value in LDA"}, "the barrier on the lowest free path found, in meV per formula unit": {"r²SCAN+rVV10": -38.3, "r²SCAN": -34.2, "LDA": -49.4, "HSE06": -37.1, "methods_agree_on_the_sign": "yes among these, but there is no value in PBEsol"}, "the polarisation that reverses by the layered hexagonal structure, in μC/cm²": {"r²SCAN+rVV10": -27.2, "r²SCAN": -25.9, "PBEsol": -30.5, "methods_agree_on_the_sign": "yes among these, but there is no value in LDA"}}, "r²SCAN+rVV10_structure_at_the_top_by_the_layered_hexagonal_structure": {"cell_A": [[10.293, 0.0, 0.0], [0.0, 11.886, 0.0], [0.0, 0.0, 8.865]], "fractional_positions": {"Al": "0.9972 0.9999 0.9682; 0.1608 0.2528 0.9870; 0.9946 0.1541 0.2068; 0.9934 0.0009 0.4716; 0.9968 0.1602 0.7321; 0.0053 0.4904 0.0038; 0.1575 0.9234 0.2244; 0.0105 0.4928 0.4407; 0.1647 0.7545 0.4718; 0.9987 0.6669 0.7201; 0.1560 0.9171 0.7144; 0.3319 0.1613 0.2088; 0.5032 0.4128 0.2320; 0.5021 0.2423 0.4581; 0.3331 0.4989 0.9919; 0.5074 0.7539 0.9682; 0.5028 0.9213 0.2198; 0.4998 0.7639 0.4743; 0.5061 0.9183 0.7204; 0.8372 0.2440 0.9699; 0.6704 0.1613 0.2256; 0.6679 0.0031 0.4680; 0.8386 0.2344 0.4710; 0.6692 0.1622 0.7131; 0.8301 0.7516 0.9614; 0.8327 0.9216 0.2124; 0.6655 0.6710 0.7099; 0.8338 0.9247 0.7310", "Hf": "0.1601 0.2515 0.4486; 0.1657 0.4209 0.7350; 0.9948 0.6718 0.2224; 0.8387 0.4160 0.7069; 0.6692 0.5030 0.9832; 0.8336 0.7612 0.4890", "Sc": "0.1603 0.7539 0.9666; 0.3274 0.9943 0.9727; 0.5049 0.2520 0.9788; 0.3312 0.9946 0.4713; 0.3318 0.1666 0.7282; 0.5111 0.4174 0.6904; 0.3387 0.6784 0.2172; 0.3318 0.5016 0.4441; 0.3386 0.6735 0.7219; 0.6695 0.0006 0.9751; 0.8301 0.4021 0.2397; 0.6593 0.6627 0.2500", "N": "0.9924 0.9974 0.2354; 0.1601 0.2213 0.2246; 0.9963 0.1556 0.4949; 0.1603 0.4203 0.4969; 0.9980 0.9990 0.7392; 0.1510 0.2464 0.7477; 0.9959 0.1620 0.9797; 0.1676 0.4161 0.9813; 0.9926 0.5033 0.2294; 0.1604 0.7650 0.2413; 0.0073 0.6583 0.4871; 0.1462 0.9139 0.4830; 0.9977 0.5132 0.7523; 0.1499 0.7573 0.7302; 0.9838 0.6623 0.9872; 0.1501 0.9227 0.9920; 0.3326 0.9978 0.2329; 0.5008 0.2382 0.2339; 0.3359 0.1694 0.4829; 0.4875 0.3973 0.4673; 0.3288 0.9846 0.7317; 0.5140 0.2426 0.7332; 0.3231 0.1702 0.9848; 0.4956 0.4219 0.9951; 0.3561 0.5087 0.2219; 0.5040 0.7681 0.2420; 0.3332 0.6884 0.4856; 0.5124 0.9215 0.4896; 0.3398 0.5018 0.7497; 0.5156 0.7598 0.7371; 0.3431 0.6730 0.9808; 0.5013 0.9101 0.9874; 0.6687 0.9986 0.2384; 0.8363 0.2258 0.2425; 0.6674 0.1635 0.4806; 0.8720 0.3928 0.4837; 0.6682 0.0015 0.7336; 0.8319 0.2364 0.7335; 0.6809 0.1705 0.9939; 0.8450 0.4034 0.9869; 0.6637 0.4906 0.2175; 0.8306 0.7659 0.2447; 0.6596 0.6883 0.4911; 0.8308 0.9326 0.4968; 0.6788 0.5143 0.7379; 0.8358 0.7544 0.7344; 0.6694 0.6790 0.9873; 0.8438 0.9105 0.9811"}}, "notes_on_the_results": {"doubts": ["In LDA, the reversed state of the route by the layered hexagonal structure had 2 of its 24 columns turn back. It ended with a mean buckling of 0.3 Å the reversed way, 2 columns flat, and its atoms 0.15 Å rms sideways from their sites.", "The structure found as the free path's top lies no higher than an end of its path in PBEsol (26.1 meV per formula unit), so it's no top there, and isn't given as a barrier."]}, "run_times": ["one route's r²SCAN+rVV10 relaxations and elastic bands in our DFT code, with starts and steps from PET-MAD (94 atoms): 894 s on 8 vCPUs (AMD EPYC).", "a search for paths with PET-MAD, and its r²SCAN+rVV10 saddles in our DFT code, 2 runs (94 atoms): 2,681 to 6,094 s each on 16 vCPUs (AMD EPYC).", "r²SCAN+rVV10 single points in our DFT code, with a search for lower electronic states and Bader charges (94 atoms): 460 s on 16 vCPUs (AMD EPYC).", "the phases, bands and saddle relaxed again in r²SCAN, in our DFT code, with steps from PET-MAD (94 atoms): 554 s on 8 vCPUs (AMD EPYC).", "r²SCAN single points in our DFT code, with a search for lower electronic states (94 atoms): 198 s on 16 vCPUs (AMD EPYC).", "the phases, bands and saddle relaxed again in PBEsol, in our DFT code, with steps from PET-MAD (94 atoms): 696 s on 8 vCPUs (AMD EPYC).", "PBEsol single points in our DFT code, with a search for lower electronic states (94 atoms): 95 s on 16 vCPUs (AMD EPYC).", "the phases, bands and saddle relaxed again in LDA, in our DFT code, with steps from PET-MAD (94 atoms): 292 s on 8 vCPUs (AMD EPYC).", "LDA single points in our DFT code, with a search for lower electronic states (94 atoms): 89 s on 16 vCPUs (AMD EPYC).", "HSE06 single points in our DFT code, with a search for lower electronic states (94 atoms): 61 s on one H200.", "r²SCAN+rVV10 single points in our DFT code, with a search for lower electronic states and Berry phases (94 atoms): 285 s on 16 vCPUs (AMD EPYC).", "r²SCAN single points in our DFT code, with a search for lower electronic states and Berry phases (94 atoms): 313 s on 16 vCPUs (AMD EPYC).", "PBEsol single points in our DFT code, with a search for lower electronic states and Berry phases (94 atoms): 102 s on 16 vCPUs (AMD EPYC)."]}